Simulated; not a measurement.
{"formula": "BiMnWO6", "space_group": "Cc", "property": "magnetic ground state among collinear orders", "method": {"name": "r²SCAN+U (U = 1.7 eV on Mn and 3 eV on W)", "program": "dft", "known_error": "On oxides and halides with a U in our tests, it told rightly whether a magnet has a net moment or is an antiferromagnet in 158 of 184, missed measured ordered moments by 0.3 μB on average, and gave an order to 10 of 11 that really have none. Its competing phases and elements may have used one too. Put on one zero, their energies agreed within 0.13 meV per atom in nine of ten, but about one magnetic run in fifty ended in another state."}, "notes": ["The moments are spins alone, and a site's is that within a sphere whose radius is about 0.4 of its atom's shortest bond.", "A label such as O1 counts that element's sites, in the structure's order.", "The values with spin–orbit coupling rest on a further run, with no atom moved and the spins started along c. All the others leave it out.", "In our tests on oxides, the gap in r²SCAN with a U missed measured ones by 0.5 eV on average, and was about as often too wide as too narrow.", "With a U, an order of the d orbitals can distort a crystal far more than it really does."], "caution": "Some of these results are doubtful; see the notes after them.", "values": {"magnetic_order": "ferromagnetic", "kind_of_order_is_decided_in_this_method": false, "net_moment_μB_per_formula_unit": 4.0, "magnetisation_T": 0.4, "site_moments_μB": {"Mn": 3.33, "O1": 0.04, "O4": 0.05}, "with_spin_orbit": {"sizes_of_spin_moments_μB": {"Mn": 3.32}, "net_spin_moment_μB_per_formula_unit": 3.99}, "without_it_on_the_same_k_points": {"sizes_of_spin_moments_μB": {"Mn": 3.33}, "net_spin_moment_μB_per_formula_unit": 4.0}, "list_of_orders": [{"order": "parallel spins", "energy_meV_per_magnetic_atom": 0}, {"order": "spins opposed in none of the Mn–Mn pairs at 5.13 Å, all at 5.26 Å and all at 5.78 Å", "energy_meV_per_magnetic_atom": 0.2}, {"order": "spins opposed in none of the Mn–Mn pairs at 5.13 Å, all at 5.26 Å and half at 5.78 Å", "energy_meV_per_magnetic_atom": 0.4}, {"order": "spins opposed in none of the Mn–Mn pairs at 5.13 Å, none at 5.26 Å and half at 5.78 Å", "energy_meV_per_magnetic_atom": 0.5}, {"order": "spins opposed in all of the Mn–Mn pairs at 5.13 Å, half at 5.26 Å and half at 5.78 Å", "energy_meV_per_magnetic_atom": 2.1}]}, "structure": {"cell": {"a": 5.125, "b": 9.182, "c": 9.994, "beta": 91.13}, "sites": [["Bi", "4a", 0, 0.0062, 0], ["Mn", "4a", 0.0066, 0.3346, 0.2725], ["W", "4a", 0.0079, 0.336, 0.7559], ["O", "4a", 0.1242, 0.4787, 0.6452], ["O", "4a", 0.1843, 0.186, 0.6688], ["O", "4a", 0.1847, 0.1939, 0.1653], ["O", "4a", 0.2948, 0.3322, 0.883], ["O", "4a", 0.3233, 0.3172, 0.3754], ["O", "4a", 0.363, 0.0024, 0.3646]], "relaxed_in": "r²SCAN+U (U = 1.7 eV on Mn and 3 eV on W)", "starting_structure": "a calculated one from the Alexandria database"}, "ground_state": {"method": "r²SCAN+U", "program": "dft", "energy_above_hull_meV_per_atom": 47}, "notes_on_the_results": {"notes": ["By their coarse meshes of k-points, the list's energies can be several meV off.", "The crystal's relaxation began in space group P-31c with 18 atoms in the primitive cell, and didn't keep that symmetry.", "The magnetic order is undecided, since the lowest states are too close to rank with confidence. One of them has opposed spins and no net moment, and the values are for another.", "This is the lowest state found from 12 collinear starts. The list's distances and energies, per Mn, are from rougher runs with fewer k-points, on the structure relaxed from parallel spins. With the full k-points, and relaxed only where that promised a gain, the best other state lies 0.2 meV per Mn higher. The gap depends on the order: in r²SCAN+U and on the same k-points, another state, with opposed spins and no net moment, has a gap that is 0.14 eV wider. The list leaves out further states, from +0.7 up.", "The electrons with a U may settle in several states, and this is the lowest that a search found in this cell. The orbitals with a U have less symmetry than the starting structure, and the atoms were free to follow. A run that starts from free atoms' orbitals, with high parallel spins, ends instead in a metal. That lies 6 meV per atom above the lowest state that a search of the orbitals finds, with both on a starting guess that a learned potential had relaxed and DFT hadn't."]}}